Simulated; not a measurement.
{"formula": "C14H15NO2", "space_group": "Aea2", "property": "electric field gradients and quadrupole couplings", "method": {"name": "r²SCAN+rVV10", "program": "dft", "known_error": "In our tests on 74 crystals, 83 quadrupole couplings of various elements lay typically 10% from the measured ones, and within 25% four times in five, though small ones can be far off."}, "notes": ["The gradients are for atoms at rest. Vzz is the tensor's principal value of largest size. A coupling is the size of eQVzz/h, for the isotope's tabulated quadrupole moment Q (Stone, IAEA, INDC(NDS)-0833, 2021). A site's number counts its element's sites in the structure's order.", "Our tests had no ²H, and no ¹⁴N in a molecule. Where water or a CH₃, NH₃ or NH₄ group turns, a measured coupling is an average, and can be far smaller.", "The remaining notes are on the crystal's structure and ground state.", "In a crystal of molecules, the gap in r²SCAN+rVV10 was typically 35 to 45% narrower than by G₀W₀ in our tests."], "structure": {"cell": {"a": 7.049, "b": 26.672, "c": 6.025}, "sites": [["C", "8b", 0.0026, 0.1436, 0], ["C", "8b", 0.0055, 0.0469, 0.1832], ["C", "8b", 0.0792, 0.444, 0.4774], ["C", "8b", 0.0817, 0.3961, 0.3861], ["C", "8b", 0.0931, 0.2968, 0.2286], ["C", "8b", 0.0888, 0.1347, 0.2048], ["C", "8b", 0.0902, 0.087, 0.2953], ["H", "4a", 0, 0, 0.4532], ["H", "8b", 0.0428, 0.3192, 0.0882], ["H", "8b", 0.0688, 0.2574, 0.1943], ["H", "8b", 0.1488, 0.4744, 0.3894], ["H", "8b", 0.1511, 0.3904, 0.2278], ["H", "8b", 0.1579, 0.1656, 0.2897], ["H", "8b", 0.158, 0.0807, 0.4546], ["H", "8b", 0.2446, 0.3039, 0.2523], ["O", "8b", 0.0107, 0.1918, 0.9248], ["N", "4a", 0, 0, 0.2859]], "relaxed_in": "r²SCAN+rVV10", "starting_structure": "a measured one from the Crystallography Open Database"}, "values": {"sites": {"C1": {"Vzz_1e21_V_per_m2": -3.29, "asymmetry": 0.39}, "C2": {"Vzz_1e21_V_per_m2": -2.65, "asymmetry": 0.06}, "C3": {"Vzz_1e21_V_per_m2": 2.14, "asymmetry": 0.1}, "C4": {"Vzz_1e21_V_per_m2": 2.18, "asymmetry": 0.15}, "C5": {"Vzz_1e21_V_per_m2": 4.46, "asymmetry": 0.14}, "C6": {"Vzz_1e21_V_per_m2": 2.22, "asymmetry": 0.23}, "C7": {"Vzz_1e21_V_per_m2": 2.32, "asymmetry": 0.18}, "H1": {"Vzz_1e21_V_per_m2": 3.78, "asymmetry": 0.21, "isotope": "2H", "quadrupole_coupling_size_MHz": 0.261, "highest_NQR_line_MHz": 0.21}, "H2": {"Vzz_1e21_V_per_m2": 2.67, "asymmetry": 0.08, "isotope": "2H", "quadrupole_coupling_size_MHz": 0.185, "highest_NQR_line_MHz": 0.142}, "H3": {"Vzz_1e21_V_per_m2": 2.74, "asymmetry": 0.09, "isotope": "2H", "quadrupole_coupling_size_MHz": 0.189, "highest_NQR_line_MHz": 0.146}, "H4": {"Vzz_1e21_V_per_m2": 2.86, "asymmetry": 0.07, "isotope": "2H", "quadrupole_coupling_size_MHz": 0.198, "highest_NQR_line_MHz": 0.152}, "H5": {"Vzz_1e21_V_per_m2": 2.86, "asymmetry": 0.09, "isotope": "2H", "quadrupole_coupling_size_MHz": 0.198, "highest_NQR_line_MHz": 0.153}, "H6": {"Vzz_1e21_V_per_m2": 2.85, "asymmetry": 0.06, "isotope": "2H", "quadrupole_coupling_size_MHz": 0.197, "highest_NQR_line_MHz": 0.151}, "H7": {"Vzz_1e21_V_per_m2": 2.82, "asymmetry": 0.08, "isotope": "2H", "quadrupole_coupling_size_MHz": 0.195, "highest_NQR_line_MHz": 0.15}, "H8": {"Vzz_1e21_V_per_m2": 2.69, "asymmetry": 0.09, "isotope": "2H", "quadrupole_coupling_size_MHz": 0.186, "highest_NQR_line_MHz": 0.143}, "O": {"Vzz_1e21_V_per_m2": 17.5, "asymmetry": 0.77, "isotope": "17O", "quadrupole_coupling_size_MHz": 10.8, "highest_NQR_line_MHz": 2.97}, "N": {"Vzz_1e21_V_per_m2": -11.1, "asymmetry": 0.08, "Vzz_axis": "along a", "isotope": "14N", "quadrupole_coupling_size_MHz": 5.5, "highest_NQR_line_MHz": 4.23}}}, "ground_state": {"method": "r²SCAN+rVV10", "program": "dft", "energy_above_hull_meV_per_atom": 200, "magnetic_order": "none"}, "notes_on_the_results": {"notes": ["Among the atoms of N, Vzz lies along 2 different directions.", "By Löwdin's projections, N's p orbital along the axis of Vzz holds 1.71 electrons, and the two across it 1.21 each on average. These counts move charge from anions to cations, so they compare only between sites with like neighbours, and to about 0.03 electron. In our tests such counts followed large changes of a gradient, but not always those of about 10%.", "The remaining notes are on the crystal's structure and ground state.", "Its volume ends 7% smaller than in the measured structure from which it began. The calculation leaves out thermal and zero-point expansion."]}, "run_times": {"this_property": ["r²SCAN+rVV10 single point with electric field gradients (64 atoms, 72 k-points): 47 s on 16 vCPUs (Intel Xeon).", "r²SCAN+rVV10 single point (64 atoms, 72 k-points): 70 s on 16 vCPUs (Intel Xeon).", "Together these used 31 vCPU-minutes."]}}